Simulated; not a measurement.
{"formula": "VNi12Al3", "space_group": "P4/mmm", "property": "orbital make-up of the electronic states", "method": {"name": "r²SCAN, with Löwdin's projections of the states", "program": "our DFT code", "known_error": "In our tests on 61 crystals, our DFT code and VASP agreed within 0.05 eV on a centre and 1 point on a share nine times in ten, but another choice of orbitals often changes a share by 10 to 60% of itself, and typically moves a centre by 0.1 eV, or by 0.3 for an early metal's d and 0.7 for a metal's p."}, "notes": ["Our DFT code projects the states on free atoms' orbitals, made orthogonal by Löwdin's method, and our own script averages over energy, so counts and shares are approximate.", "A shell's centre is the mean energy of the middle 80% of its filled states, over all its element's atoms, and its marks are the means around their 10% and 90% points. Its count includes its share of the bonds, so a formally empty shell has one too.", "Energies are from the Fermi level, and states are counted down to −12 eV, or −17 for V 3d and Al 3p. A shell may have gaps between its marks, so its centre is a mean and needn't be a level. Weight in a distant band can pull a mark far out, and the centre too.", "Densities of states are of both spins, and are converged to about 5%, except beside narrow peaks and in dips. Those at the Fermi level are averaged over about 0.1 eV, so beside a steep edge they take in its tail.", "The rest of the states lies in shells that aren't named, such as most elements' outer s, or in no orbital, as between the atoms. Most metals' empty p shells aren't projected on, so their neighbours' counts and shares take in part of that weight."], "caution": "The crystal's structure or ground state is in some doubt; see the notes after the results.", "values": {"filled_shells": {"V 3d": {"electrons_per_atom": 3.9, "centre_eV": -2.86, "lower_mark_eV": -4.8, "upper_mark_eV": -0.9}, "Ni 3d": {"electrons_per_atom": 8.9, "centre_eV": -2.11, "lower_mark_eV": -4.0, "upper_mark_eV": -0.7}, "Al 3p": {"electrons_per_atom": 2.4, "centre_eV": -4.35, "lower_mark_eV": -7.4, "upper_mark_eV": -1.7}}, "states_at_the_fermi_level_per_eV_per_atom": 0.52, "mean_states_per_eV_per_atom_in_ranges_from_the_fermi_level": {"−1.5 to 0 eV": 1.75, "−0.3 to 0 eV": 0.64, "0 to 0.3 eV": 0.42, "0 to 1.5 eV": 0.63}, "shares_at_the_fermi_level_percent": {"Ni 3d": 84, "V 3d": 4, "Al 3p": 4, "the rest": 8}, "states_at_the_fermi_level_per_eV_per_atom_of_its_element": {"V 3d": 0.35, "Ni 3d": 0.58, "Al 3p": 0.11}}, "structure": {"cell": {"a": 3.524, "c": 14.059}, "sites": [["V", "1a", 0, 0, 0], ["Ni", "1c", 0.5, 0.5, 0], ["Ni", "1d", 0.5, 0.5, 0.5], ["Ni", "2h", 0.5, 0.5, 0.2487], ["Ni", "4i", 0, 0.5, 0.1221], ["Ni", "4i", 0, 0.5, 0.3749], ["Al", "1b", 0, 0, 0.5], ["Al", "2g", 0, 0, 0.251]], "relaxed_in": "r²SCAN", "starting_structure": "a calculated one from the Alexandria database"}, "ground_state": {"method": "r²SCAN", "program": "our DFT code", "energy_above_hull_meV_per_atom": 1, "magnetic_order": "ferromagnetic", "kind_of_order_is_decided_in_this_method": false}, "notes_on_the_results": {"notes": ["Within 1.5 eV of the Fermi level the density of states, per eV and atom and averaged over about 0.1 eV, is highest (2.83) at −1.30 eV. Within 1.5 eV of the Fermi level it is lowest (0.37) at +0.30 eV.", "The remaining notes are on the crystal's structure and ground state.", "The magnetic order is undecided, since the lowest states are too close to rank with confidence. DFT often gives a metal weak moments that the real one lacks, so this one's may not be real."]}, "run_times": {"this_property": ["Our DFT code, r²SCAN single point with density of states (16 atoms, 300 k-points, 1,805-point k-mesh for the density of states, spin-polarised): 62 s on 16 vCPUs (AMD EPYC)."]}}